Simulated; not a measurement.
{"formula": "C8H14ClGaN6S2", "space_group": "P-1", "property": "point defect", "of": {"defect": "H vacancy", "site": ["H", "2i", 0.2199, 0.2324, 0.7572]}, "method": {"name": "r²SCAN+rVV10 supercell at one k-point, searched from several starting structures in PBEsol, corrected for its size, and set against HSE06's band edges", "program": "VASP 6.6.1, with our DFT code for the band edges and the permittivity, and pydefect 0.10.1 for the correction"}, "caution": "Some of these results are doubtful; see the notes after them.", "values": {"host_band_gap_eV": 2.27, "stable_charges": [1, 0, -1], "transition_levels": [{"charges": "+1/0", "above_valence_band_eV": 0.13, "below_conduction_band_eV": 2.14}, {"charges": "0/-1", "above_valence_band_eV": 1.88, "below_conduction_band_eV": 0.39}], "formation_energy_with_fermi_level_at_valence_band_top_eV": {"+1": 0.7, "0": 0.83, "-1": 2.71}, "formation_energy_with_fermi_level_in_mid_gap_eV": 0.83, "growth_for_these_energies": {"chemical_potentials_from_elements_at_0_K_eV": {"H": -0.48}, "in_equilibrium_with": ["the phases into which the crystal would decompose, in its place", "elemental C", "solid C₃H₆N₆", "solid (NH₄)₂S from OQMD", "solid (NH₄)₂S₅ from the Materials Project"]}, "opposite_growth": {"chemical_potentials_from_elements_at_0_K_eV": {"H": -0.44}, "in_equilibrium_with": ["the phases into which the crystal would decompose, in its place", "elemental C", "solid C₃H₆N₆", "solid NH₃ from the Materials Project"], "adds_to_formation_energy_eV": 0.04}, "unpaired_electrons": {"+1": 0, "0": 1, "-1": 0}, "capture_of_a_carrier": {"charge_before": -1, "captures": "hole", "zero_phonon_line_eV": 1.88, "relaxation_energy_eV": 0.37, "mean_phonon_energy_meV": 112, "huang_rhys_factor": null, "classical_barrier_to_nonradiative_capture_eV": 1.52, "emission_peak_if_radiative_eV": 1.5, "emission_width_at_300_K_eV": 0.49}}, "structure": {"cell": {"a": 7.432, "b": 8.3, "c": 12.78, "alpha": 71.93, "beta": 87.4, "gamma": 63.33}, "sites": [["Ga", "2i", 0.0586, 0.1718, 0.1995], ["C", "2i", 0.0292, 0.8267, 0.2345], ["C", "2i", 0.0585, 0.3017, 0.7665], ["C", "2i", 0.2068, 0.7694, 0.3089], ["C", "2i", 0.2396, 0.7585, 0.9803], ["C", "2i", 0.237, 0.1644, 0.5373], ["C", "2i", 0.3285, 0.5693, 0.3809], ["C", "2i", 0.4687, 0.0165, 0.3213], ["C", "2i", 0.4913, 0.7768, 0.0878], ["N", "2i", 0.0433, 1.0002, 0.8347], ["N", "2i", 0.1962, 0.9326, 0.913], ["N", "2i", 0.2557, 0.9044, 0.3017], ["N", "2i", 0.3672, 0.9997, 0.6288], ["N", "2i", 0.3829, 0.6809, 0.0655], ["N", "2i", 0.4246, 0.8716, 0.357], ["H", "2i", 0.0151, 0.561, 0.2983], ["H", "2i", 0.0483, 0.325, 0.8468], ["H", "2i", 0.123, 0.1344, 0.509], ["H", "2i", 0.1629, 0.2917, 0.5626], ["H", "2i", 0.2199, 0.2324, 0.7572], ["H", "2i", 0.2653, 0.5416, 0.4598], ["H", "2i", 0.3238, 0.1934, 0.4693], ["H", "2i", 0.3288, 0.8921, 0.6574], ["H", "2i", 0.3307, 0.4693, 0.3414], ["H", "2i", 0.3847, 0.9179, 0.0907], ["H", "2i", 0.4176, 0.3101, 0.8326], ["H", "2i", 0.4258, 0.5439, 0.1117], ["H", "2i", 0.41, 0.2062, 0.9762], ["H", "2i", 0.4825, 0.543, 0.399], ["S", "2i", 0.1228, 0.6208, 0.97], ["S", "2i", 0.3332, 0.229, 0.2114], ["Cl", "2i", 0.1532, 0.7201, 0.6782]], "relaxed_in": "r²SCAN+rVV10", "starting_structure": "a measured one from the Crystallography Open Database"}, "ground_state": {"method": "r²SCAN+rVV10", "program": "our DFT code", "energy_above_hull_meV_per_atom": 221, "magnetic_order": "none"}, "notes_on_the_results": {"notes": ["Charges from +3 to −1 were calculated, in a supercell of 192 atoms whose images lie 13.2 Å apart. There, at one mean-value k-point, away from Γ, VASP relaxed ten defect structures with PBEsol, and then, with r²SCAN+rVV10, the best at each charge that the defect held. A relaxation stops, often at its first step in the second functional, once it is predicted to gain under 4 meV more in the first or 8 meV in the second, and that gain is counted. One that runs out of steps may have up to 50 meV left. The size correction (after Kumagai and Oba) uses a static permittivity of 3.3 to 5.5 by axis. Of two sites it is on the one that is lowest at a charge of +1, by 0.78 eV in PBEsol. Its other charges were started only there, and on another site its levels may differ. Of the 14 sites that H has, only three were calculated.", "Aligned by the mean electrostatic potential, HSE06's valence-band top lies 0.36 eV below r²SCAN+rVV10's, and its conduction-band bottom 0.30 eV above r²SCAN+rVV10's, whose gap is 1.61 eV with the supercell's settings. Unless it is said below, a deep level stays put while those edges move, so its depth changes by that edge's shift.", "At a charge of +1, one H atom nearby moves 1.0 Å, to lie between two empty sites, and then has 1 C at 1.08 Å, while one other H atom moves 0.5 Å. At a charge of 0, with one unpaired electron and 58% of the atoms' spin on two N and one C, its nearest C (at first 1.09 Å away) moves about 0.1 Å outwards. At a charge of −1, its nearest C (at first 1.09 Å away) moves about 0.15 Å outwards.", "By these energies the crystal can't form from Cl₂, H₂ and N₂ at 1000 K and 1 bar (−1.20 eV for Cl, −0.71 eV for H and −1.03 eV for N), so, of the growths that its competing phases allow, the one that needs the least of those gases is taken, whether or not it is the best. These energies put the crystal 221 meV per atom above its competing phases of other formulas, so it is taken as level with them, which narrows the chemical potentials' range or fixes them.", "At a charge of −1 the defect can capture a hole from the valence-band top, which frees 1.88 eV. The atoms then move, by 3.3 amu^½ Å in mass-weighted distance, and give 0.37 eV to phonons, so the emission peaks at 1.50 eV. Of that relaxation, 0.08 eV is the correction for the cell's size, mostly for the ions' polarisation beyond it. The motion and its forces are only those within the cell. By the forces that set off that motion, the phonons' mean energy is 112 meV, and so the Huang–Rhys factor is 3.3. That makes the band 0.48 eV wide at half its height in the cold, and 0.49 eV at 300 K. The two states' parabolas cross 1.5 eV up, which is the classical barrier to capture without light. Any error in HSE06's gap passes into these energies. Stiff modes rule the phonons' mean energy, and far softer ones the atoms' motion, so that Huang–Rhys factor can't be trusted. The hole is taken from its band's edge, though by this method it first traps itself in this crystal, by perhaps 0.23 eV, which would lower the zero-phonon line by as much. In our tests in GaN, this method's emission peaks were 0.15 to 0.9 eV too low.", "It didn't settle on every site, so a lower one may have been missed.", "No growth is in equilibrium with so unstable a crystal. Its own atoms' chemical potentials are on average 0.22 eV higher than those that are used, and one element's may be many times that, which would shift the formation energies, but not the levels.", "The level (+1/0) lies inside r²SCAN's own valence band, and would leave the gap if it moved with that edge to HSE06's. By this method, the last hole at a charge of +1 is bound hardly more deeply, if at all, than one that traps itself in the perfect crystal, which gains perhaps 0.23 eV with its self-interaction avoided. So it may belong or pass to the host, and that charge may not be stable. Only the nearest neighbours are listed, so longer bonds may be left out.", "The remaining notes are on the crystal's structure and ground state.", "Its volume ends 5% smaller than in the measured structure from which it began. The calculation leaves out thermal and zero-point expansion.", "In our tests on crystals of molecules, so narrow a gap in r²SCAN+rVV10 was typically 25 to 40% narrower than HSE06's, which may itself be too narrow."], "on_the_method": {"known_error": "This sort of defect wasn't checked systematically, but donors' levels deeper than 0.1 eV were 0.4 eV from measured ones on average, and anion vacancies' 0.6 eV; formation energies were 0.5 eV off for Schottky and Frenkel pairs, nearly all in halides, and a like calculation of neutral oxygen vacancies was 0.8 eV off."}}, "run_times": {"this_property": ["Our DFT code, r²SCAN single point, 2 runs (64 atoms): 10 s (18 k-points) and 33 s (75 k-points) on 16 vCPUs (Intel Xeon).", "Our DFT code, r²SCAN single point with band energies, 3 runs (64 atoms): from 30 s (18 k-points, bands at 38 k-points) to 63 s (18 k-points, bands at 95 k-points) on 16 vCPUs (Intel Xeon), summing to 2.2 min.", "Our DFT code, HSE06 single point with band energies (64 atoms, 18 k-points, bands at 2 k-points): 6.1 min on 32 vCPUs (Intel Xeon).", "Our DFT code, r²SCAN DFPT Γ-point phonons, permittivity and Born charges with their ground state (64 atoms, 24 k-points, further k-points of its own for the field's response): 3.7 min on 16 vCPUs (AMD EPYC).", "pydefect, finite-size charge corrections, 12 runs: 2 s each on 4 vCPUs, summing to 24 s.", "Its runs, timed or not, include those on the perfect crystal, and any on an element, but not those behind its hull of competing phases."]}}